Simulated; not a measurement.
{"formula": "Na2ZnSe2", "space_group": "Ibam", "property": "electric field gradients and quadrupole couplings", "method": {"name": "r²SCAN", "program": "dft", "known_error": "In our tests on 74 crystals, 83 quadrupole couplings of various elements lay typically 10% from the measured ones, and within 25% four times in five, though small ones can be far off."}, "notes": ["The gradients are for atoms at rest. Vzz is the tensor's principal value of largest size. A coupling is the size of eQVzz/h, for the isotope's tabulated quadrupole moment Q (Stone, IAEA, INDC(NDS)-0833, 2021).", "The remaining notes are on the crystal's structure and ground state.", "The gap in r²SCAN is typically 20 to 30% too narrow, by our tests."], "caution": "Some of these results are doubtful; see the notes after them.", "structure": {"cell": {"a": 6.598, "b": 11.713, "c": 6.106}, "sites": [["Na", "8j", 0.1603, 0.3608, 0], ["Zn", "4a", 0, 0, 0.25], ["Se", "8j", 0.2149, 0.1146, 0]], "relaxed_in": "r²SCAN", "starting_structure": "a calculated one from the Materials Project"}, "values": {"sites": {"Na": {"Vzz_1e21_V_per_m2": -0.73, "asymmetry": 0.45, "Vzz_axis": "towards a neighbouring Se", "isotope": "23Na", "quadrupole_coupling_size_MHz": 1.85, "highest_NQR_line_MHz": 0.954}, "Zn": {"Vzz_1e21_V_per_m2": 0.6, "asymmetry": 0.97, "isotope": "67Zn", "quadrupole_coupling_size_MHz": 1.76, "highest_NQR_line_MHz": 0.468}, "Se": {"Vzz_1e21_V_per_m2": -13.9, "asymmetry": 0.28}}}, "ground_state": {"method": "r²SCAN", "program": "dft", "energy_above_hull_meV_per_atom": 6, "magnetic_order": "none"}, "notes_on_the_results": {"notes": ["Where the asymmetry is near 1, Vzz's sign and axis say little."]}, "run_times": {"this_property": ["r²SCAN single point with electric field gradients (10 atoms, 180 k-points): 22 s on 4 vCPUs (Intel Xeon)."]}}